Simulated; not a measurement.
{"formula": "TiFePd4", "space_group": "Cmmm", "property": "relaxed structure and formation energy", "method": {"name": "r²SCAN", "program": "dft", "known_error": "On magnetic metals in our tests, it missed measured formation enthalpies by 0.08 eV per atom and volumes by 2% on average. Its competing phases and elements may have used any of our builds. Put on one zero, their energies agreed within 0.13 meV per atom in nine of ten, but about one magnetic run in fifty ended in another state."}, "notes": ["A learned potential took the relaxation's first steps, and DFT finished it. No distortion of lower symmetry was looked for, except any that an order of spins or orbitals brings, so the crystal may be unstable against one.", "The hull is built from a list of measured and predicted phases of these elements, in the same method. Most of those were relaxed by a learned potential and then loosely by DFT, which in a few left the potential's cell as it was.", "In our tests the cohesive energies of 22 transition metals missed by 0.4 eV per atom on average, and a compound carries its elements' errors in proportion.", "The states at the Fermi level are averaged over about 0.1 eV.", "A label such as Pd1 counts that element's sites, in the structure's order.", "The formation energy is relative to ω-Ti (lower in r²SCAN than its usual form), ferromagnetic bcc Fe and fcc Pd (ferromagnetic in r²SCAN, unlike the real metal; the moments lower that metal by about 10 meV per Pd atom).", "Our list of phases has no other structure of this formula, so none was compared.", "r²SCAN puts the magnetic metals Cr, Fe and Co too low in energy beside many of their compounds, so one that has been made can seem unstable, most of all where that element is among its competing phases. In our tests, the formation energies of CoSb, Co₂P, Zr₂Co, HfCo₂, FeGe, FeSi and Cr₃Si lay about 0.1 to 0.2 eV per atom above measured ones, but those of Pt's alloys with Cr or Fe (CrPt₃, FePt, FePt₃ and Fe₃Pt) lay about as far below.", "r²SCAN can give a metal moments that are too large, or that the real one lacks, and can choose the wrong order."], "values": {"formation_energy_eV_per_atom": -0.407, "energy_above_hull_meV_per_atom": 73, "cohesive_energy_eV_per_atom": 4.7, "band_gap_eV": 0.0, "states_at_fermi_level_per_eV_per_atom": 0.56, "unenhanced_sommerfeld_coefficient_mJ_per_K2_per_mol_of_atoms": 1.33, "density_g_per_cm3": 10.06, "volume_Å3_per_atom": 14.56, "magnetic_order": "ferromagnetic", "kind_of_order_is_decided_in_this_method": true, "net_moment_μB_per_formula_unit": 3.06, "dimensions_of_bonding": 3, "is_polar": false, "nearest_neighbours_Å": {"Ti–Pd": 2.65, "Fe–Pd": 2.66}, "neighbours": {"Ti": "8 Pd (4 at 2.65 and 4 at 2.68 Å) and 4 Fe at 2.77 Å [cuboctahedron]", "Fe": "8 Pd (4 at 2.66 and 4 at 2.67 Å) and 4 Ti at 2.77 Å [cuboctahedron]", "Pd1": "2 Ti at 2.65 Å, 2 Fe at 2.66 Å and 8 Pd (4 at 2.77, 2 at 2.87 and 2 at 2.88 Å) [cuboctahedron]", "Pd2": "2 Fe at 2.67 Å, 2 Ti at 2.68 Å and 8 Pd (4 at 2.77, 2 at 2.83 and 2 at 2.87 Å) [cuboctahedron]"}, "shortest_distances_of_other_pairs_Å": {"Ti–Ti": 3.9, "Fe–Fe": 3.9}, "lowest_mixture_of_other_formulas": [{"formula": "TiPd3", "space_group": "P6_3/mmc", "share_of_atoms": 0.667, "formation_energy_eV_per_atom": -0.658, "structure_is_from": "the Materials Project"}, {"formula": "FePd2", "space_group": "I4/mmm", "share_of_atoms": 0.2, "formation_energy_eV_per_atom": -0.161, "structure_is_from": "Alexandria"}, {"formula": "Fe3Pd", "space_group": "P4/nmm", "share_of_atoms": 0.133, "formation_energy_eV_per_atom": -0.07, "structure_is_from": "our own calculations"}], "energy_above_that_mixture_meV_per_atom": 73}, "structure": {"cell": {"a": 3.899, "b": 11.39, "c": 3.935}, "sites": [["Ti", "2a", 0, 0, 0], ["Fe", "2c", 0.5, 0, 0.5], ["Pd", "4i", 0, 0.3429, 0], ["Pd", "4j", 0, 0.1598, 0.5]], "relaxed_in": "r²SCAN", "before_relaxation": {"source": "a calculated one from the Alexandria database", "space_group": "Cmmm", "cell": {"a": 3.932, "b": 11.466, "c": 3.943}, "sites": [["Ti", "2a", 0, 0, 0], ["Fe", "2c", 0.5, 0, 0.5], ["Pd", "4i", 0, 0.343, 0], ["Pd", "4j", 0, 0.1595, 0.5]]}}, "run_times": {"relaxation_and_ground_state": ["The learned potential PET-OMat, first guess at the structure, which DFT may not use (6 atoms): 8 s on 4 vCPUs (Intel Xeon).", "r²SCAN single point, 2 runs (6 atoms, spin-polarised): 10 s (120 k-points) and 21 s (324 k-points, light settings) on 4 vCPUs (AMD EPYC).", "r²SCAN relaxation, 3 runs (spin-polarised): from 11 s (6 atoms, 480 k-points, 7 steps) to 22 s (12 atoms, 486 k-points, 5 steps) on 16 vCPUs, summing to 47 s.", "r²SCAN single point, 10 runs: from 7 s (6 atoms, 324 k-points, light settings) to 26 s (12 atoms, 189 k-points, spin-polarised, light settings) on 4 vCPUs (AMD EPYC), summing to 2.5 min.", "r²SCAN single point, 4 runs (spin-polarised): from 11 s (12 atoms, 200 k-points, light settings) to 17 s (24 atoms, 108 k-points, light settings) on 16 vCPUs (AMD EPYC), summing to 54 s.", "r²SCAN single point with band energies (6 atoms, 972 k-points, bands at 375 k-points, spin-polarised): 14 s on 16 vCPUs (AMD EPYC).", "Together these used 43 vCPU-minutes."]}}